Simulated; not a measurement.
{"formula": "LaGaO2S", "space_group": "P4mm", "property": "elastic stiffness", "method": {"name": "r²SCAN, from the stresses under strains of about 1% with the atoms relaxed, at 0 K", "program": "dft", "known_error": "In our tests of r²SCAN on semiconductors and insulators without moments, the bulk modulus was typically 6% from the measured one (167 crystals), and the shear modulus 4%, mostly too high (57)."}, "notes": ["The constants are the independent ones, in Voigt's notation, with x along a and y in the plane of a and b.", "The first three moduli are a polycrystal's, as Hill's means of Reuss's and Voigt's bounds, and they give the sound speeds and the Debye temperature. The hydrostatic bulk modulus is a single crystal's, in the limit of zero pressure. The minimum conductivity is Cahill's estimate of what vibrations alone would carry in the same solid fully disordered, at high temperature, and isn't the crystal's.", "An elastically stable crystal can still have unstable vibrations.", "The remaining notes are on the crystal's structure and ground state.", "The gap in r²SCAN is typically 20 to 30% too narrow, by our tests."], "structure": {"cell": {"a": 3.858, "c": 5.664}, "sites": [["La", "1a", 0, 0, 0], ["Ga", "1b", 0.5, 0.5, 0.3632], ["O", "2c", 0.5, 0, 0.2541], ["S", "1b", 0.5, 0.5, 0.7605]], "relaxed_in": "r²SCAN", "starting_structure": "a calculated one from the Open Quantum Materials Database"}, "values": {"bulk_modulus_GPa": 104, "shear_modulus_GPa": 49.7, "young_modulus_GPa": 128, "poisson_ratio": 0.29, "elastically_stable": true, "elastic_constants_GPa": {"C11": 180, "C12": 103, "C13": 62.5, "C33": 139, "C44": 39.9, "C66": 92.7}, "density_g_per_cm3": 5.37, "hydrostatic_bulk_modulus_GPa": 101, "bulk_modulus_bounds_GPa": [101, 106], "shear_modulus_bounds_GPa": [46.7, 52.6], "universal_anisotropy_index": 0.68, "bulk_over_shear_modulus": 2.09, "young_moduli_along_x_y_z_GPa": [115, 115, 111], "linear_compressibilities_along_x_y_z_per_TPa": [2.43, 2.43, 5.01], "longitudinal_sound_speed_km_per_s": 5.62, "transverse_sound_speed_km_per_s": 3.04, "mean_sound_speed_km_per_s": 3.39, "debye_temperature_K": 394, "minimum_lattice_thermal_conductivity_W_per_m_K": 0.99}, "ground_state": {"method": "r²SCAN", "program": "dft", "energy_above_hull_meV_per_atom": 80, "magnetic_order": "none"}, "run_times": {"this_property": ["r²SCAN relaxation in a fixed cell for the elastic constants, 5 runs (5 atoms, 216 k-points): from 13 s (3 steps) to 24 s (4 steps) on 4 vCPUs (AMD EPYC), summing to 1.8 min."]}}